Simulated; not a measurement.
{"formula": "IrZn3", "space_group": "P6_3/mmc", "property": "plasma frequency and Fermi velocity", "method": {"name": "r²SCAN", "program": "The DFT code and BoltzTraP2 26.3.1", "known_error": "In our tests on 28 metals, its plasma frequencies missed the measured ones by 13% in the median and were mostly too high, most of all in the magnets Fe and FeSn, at 1.7 and 2.6 times the measured."}, "notes": ["BoltzTraP2 interpolated the bands from 976 irreducible k-points. The sums over the Fermi surface are at 300 K, without spin–orbit coupling. The plasma frequency is Drude's, unscreened. All electrons are taken to have one mean free path λ, which isn't calculated. Correlations that make electrons heavier are left out."], "structure": {"cell": {"a": 5.37, "c": 4.361}, "sites": [["Ir", "2c", "1/3", "2/3", 0.25], ["Zn", "6h", 0.8311, 0.6622, 0.25]], "relaxed_in": "r²SCAN", "starting_structure": "a calculated one from the Open Quantum Materials Database"}, "values": {"plasma_frequency_eV": 6.06, "rms_fermi_velocity_1e5_m_per_s": 7.65, "resistivity_times_mean_free_path_1e-16_ohm_m2": 10.7, "lowest_plasma_frequency_eV": 5.53, "highest_plasma_frequency_eV": 7.01, "resistivity_times_mean_free_path_along_best_axis_1e-16_ohm_m2": 8.24, "resistivity_times_mean_free_path_along_worst_axis_1e-16_ohm_m2": 12.6}, "ground_state": {"method": "r²SCAN", "program": "dft", "energy_above_hull_meV_per_atom": 42, "magnetic_order": "none"}, "notes_on_the_results": {"notes": ["The plasma frequency is 5.53 eV in the ab plane and 7.01 along c, with a root mean square of 6.06. On their own k-mesh, these sums have 0.33 states per eV and atom at the Fermi level.", "The resistivity times λ is 12.6 × 10⁻¹⁶ Ω m² in the ab plane and 8.24 along c, with a harmonic mean of 10.7.", "The remaining notes are on the crystal's structure and ground state.", "Another structure of this formula, one from OQMD in space group Pmmn, lies 33 meV per atom below the crystal."]}, "run_times": {"this_property": ["r²SCAN single point with band energies, 2 runs (8 atoms, 576 k-points): 15 s (bands at 152 k-points) and 16 s (bands at 72 k-points) on 4 vCPUs (Intel Xeon).", "r²SCAN single point with band energies, 5 runs (8 atoms, 576 k-points): from 6 s (bands at 363 k-points) to 19 s (bands at 976 k-points) on 16 vCPUs (Intel Xeon), summing to 57 s.", "BoltzTraP2, band interpolation and Boltzmann transport, 4 runs (8 atoms, 5 bands): from 8 s (72 irreducible k-points) to 15 s (976 irreducible k-points) on 4 vCPUs (AMD EPYC), summing to 40 s.", "Together these used 20 vCPU-minutes."]}}